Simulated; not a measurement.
{"formula": "MnNi9Sb2", "space_group": "P4/mmm", "property": "plasma frequency and Fermi velocity", "method": {"name": "r²SCAN", "program": "The DFT code and BoltzTraP2 26.3.1", "known_error": "In our tests on 28 metals, its plasma frequencies missed the measured ones by 13% in the median and were mostly too high, most of all in the magnets Fe and FeSn, at 1.7 and 2.6 times the measured."}, "notes": ["BoltzTraP2 interpolated the bands from 889 irreducible k-points. The sums over the Fermi surface are at 300 K, without spin–orbit coupling. The plasma frequency is Drude's, unscreened. All electrons are taken to have one mean free path λ, which isn't calculated. Correlations that make electrons heavier are left out.", "These are the figures of the magnetic order that is given, and can change much with that order.", "The remaining notes are on the crystal's structure and ground state.", "r²SCAN can give a metal moments that are too large, or that the real one lacks, and can choose the wrong order."], "caution": "The crystal's structure or ground state is in some doubt; see the notes after the results.", "values": {"plasma_frequency_eV": 2.51, "rms_fermi_velocity_1e5_m_per_s": 2.44, "resistivity_times_mean_free_path_1e-16_ohm_m2": 22.9, "lowest_plasma_frequency_eV": 2.23, "highest_plasma_frequency_eV": 2.65, "resistivity_times_mean_free_path_along_best_axis_1e-16_ohm_m2": 19.7, "resistivity_times_mean_free_path_along_worst_axis_1e-16_ohm_m2": 34.3, "spin_polarisation_of_current_percent": 54}, "structure": {"cell": {"a": 3.661, "c": 10.876}, "sites": [["Mn", "1a", 0, 0, 0], ["Ni", "1c", 0.5, 0.5, 0], ["Ni", "2e", 0, 0.5, 0.5], ["Ni", "2h", 0.5, 0.5, 0.3327], ["Ni", "4i", 0, 0.5, 0.1578], ["Sb", "2g", 0, 0, 0.3267]], "relaxed_in": "r²SCAN", "starting_structure": "a calculated one from the Alexandria database"}, "ground_state": {"method": "r²SCAN", "program": "dft", "energy_above_hull_meV_per_atom": 25, "magnetic_order": "ferromagnetic", "kind_of_order_is_decided_in_this_method": false}, "notes_on_the_results": {"notes": ["The plasma frequency is 2.65 eV in the ab plane and 2.23 along c, with a root mean square of 2.51.", "The resistivity times λ is 19.7 × 10⁻¹⁶ Ω m² in the ab plane and 34.3 along c, with a harmonic mean of 22.9.", "The mean plasma frequency is 2.20 eV for the majority spin and 1.21 eV for the minority spin, which add in squares. In these sums the two spins have 0.28 and 0.21 states per eV and atom, with root-mean-square velocities of 2.83 and 1.80 × 10⁵ m/s. With one relaxation time, the current's spin polarisation is 54%, in favour of the majority spin.", "The remaining notes are on the crystal's structure and ground state.", "The magnetic order is undecided, since the lowest states are too close to rank with confidence."]}, "run_times": {"this_property": ["r²SCAN single point with band energies, 9 runs (12 atoms, 784 k-points, spin-polarised): from 27 s (bands at 60 k-points) to 54 s (bands at 320 k-points) on 16 vCPUs (AMD EPYC), summing to 5.7 min.", "BoltzTraP2, band interpolation and Boltzmann transport, 4 runs (12 atoms, 17 bands): from 5 s (60 irreducible k-points) to 15 s (889 irreducible k-points) on 4 vCPUs, summing to 35 s.", "Together these used 94 vCPU-minutes."]}}